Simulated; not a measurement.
{"formula": "LaYO3", "space_group": "P2_1/m", "property": "Seebeck coefficient against doping and temperature", "of": {"carriers": "holes"}, "method": {"name": "Boltzmann equation at a constant relaxation time, on r²SCAN's bands with spin–orbit coupling", "program": "The DFT code and BoltzTraP2 26.3.1", "known_error": "In our only tests with gaps over 1 eV in r²SCAN, on three oxides and TiCoSb, whose gaps reach 2.2 eV, it fell short of all 14 measured coefficients, typically by a third. Our checks add no k-points between the lines that a note describes, so a value can occasionally be off by several times what they show, above all where many bands cross near an edge, as in a supercell."}, "notes": ["Each mass is that of one parabolic band with as many holes and the same conductivity or Seebeck coefficient.", "The values without an axis are for grains of all orientations side by side. In so low a symmetry the axes are the conductivity's principal ones, which are found anew at each doping and temperature.", "While one sign of carrier conducts, the coefficient depends on how the relaxation time changes with energy, and not on its length. The second set of values has scattering in proportion to the density of states, which in doped crystals missed measurements by more, nearly always falling short, and sometimes had the wrong sign.", "Doping only moves the Fermi level in the static crystal's bands, which is crude at 10²¹ per cm³. Phonon drag and polarons are left out, and whether the crystal can be so doped or so heated isn't calculated.", "The remaining notes are on the crystal's structure and ground state.", "The gap in r²SCAN is typically 20 to 30% too narrow, by our tests."], "caution": "Some of these results are doubtful; see the notes after them.", "structure": {"cell": {"a": 5.818, "b": 3.965, "c": 8.258, "beta": 100.87}, "sites": [["La", "2e", 0.2248, 0.25, 0.3928], ["Y", "2e", 0.3946, 0.25, 0.833], ["O", "2e", 0.0651, 0.25, 0.6587], ["O", "2e", 0.4341, 0.25, 0.1156], ["O", "2e", 0.5532, 0.25, 0.6183]], "relaxed_in": "r²SCAN", "starting_structure": "a calculated one from the Alexandria database"}, "values": {"net_doping_per_cm3": [1e+18, 1e+19, 1e+20, 1e+21], "seebeck_coefficient_microvolt_per_K": {"300 K": [740, 542, 344, 153], "600 K": [801, 602, 404, 206], "900 K": [832, 634, 435, 237]}, "seebeck_coefficient_with_scattering_by_density_of_states_microvolt_per_K": {"300 K": [695, 497, 302, 127], "600 K": [778, 580, 382, 189], "900 K": [813, 615, 417, 219]}, "seebeck_coefficient_by_axis_microvolt_per_K": {"best conducting": {"300 K": [730, 531, 333, 136], "600 K": [780, 581, 383, 184], "900 K": [811, 612, 414, 216]}, "second": {"300 K": [749, 551, 354, 167], "600 K": [818, 619, 421, 224], "900 K": [847, 649, 450, 252]}, "third": {"300 K": [764, 566, 370, 183], "600 K": [828, 630, 432, 232], "900 K": [854, 656, 457, 256]}}, "conductivity_over_relaxation_time_1e18_per_ohm_m_s": {"300 K": [0.01, 0.1, 1.0, 9.6], "600 K": [0.0085, 0.085, 0.85, 8.1], "900 K": [0.0072, 0.072, 0.72, 6.9]}, "conductivity_over_relaxation_time_by_axis_1e18_per_ohm_m_s": {"best conducting": {"300 K": [0.018, 0.18, 1.8, 16], "600 K": [0.013, 0.13, 1.3, 12], "900 K": [0.01, 0.1, 1.0, 9.3]}, "second": {"300 K": [0.007, 0.07, 0.7, 6.8], "600 K": [0.0065, 0.065, 0.65, 6.4], "900 K": [0.006, 0.06, 0.59, 5.8]}, "third": {"300 K": [0.0057, 0.057, 0.57, 5.9], "600 K": [0.0059, 0.059, 0.59, 6.0], "900 K": [0.0056, 0.056, 0.56, 5.6]}}, "fermi_level_below_the_valence_band_top_eV": {"300 K": [-0.16, -0.1, -0.04, 0.04], "600 K": [-0.37, -0.25, -0.13, 0.0], "900 K": [-0.6, -0.42, -0.24, -0.06]}, "conductivity_mass_in_electron_masses": {"300 K": [2.7, 2.7, 2.8, 2.9], "600 K": [3.3, 3.3, 3.3, 3.5], "900 K": [3.9, 3.9, 3.9, 4.1]}, "seebeck_mass_in_electron_masses": {"300 K": [6.8, 6.8, 6.7, 6.3], "600 K": [5.4, 5.4, 5.4, 5.1], "900 K": [4.6, 4.6, 4.6, 4.4]}, "highest_power_factor_over_relaxation_time_1e10_W_per_m_K2_s": {"300 K": 23, "600 K": 34, "900 K": 39}, "doping_at_that_power_factor_per_cm3": {"300 K": 8e+20, "600 K": 1e+21, "900 K": 1e+21}, "seebeck_coefficient_at_that_power_factor_microvolt_per_K": {"300 K": 168, "600 K": 206, "900 K": 237}, "gap_of_these_bands_eV": 3.23}, "ground_state": {"method": "r²SCAN", "program": "dft", "energy_above_hull_meV_per_atom": 97, "magnetic_order": "none"}, "notes_on_the_results": {"notes": ["The bands have a gap of 3.23 eV, against a gap of 3.24 eV without spin–orbit coupling. r²SCAN puts empty f bands too low and filled ones too high, so these results would be unreliable if the narrow f bands of La lay near a band edge, which this calculation doesn't tell.", "Within 0.3 eV of their top, the valence bands have maxima at a point near k = (0.5, 0.18, −0.5) (2 valleys), at Γ (one valley, 0.02 eV lower), at the zone-boundary point k = (0.5, 0, 0) (one valley, 0.06 eV lower), at a point near k = (0, 0.28, 0.5) (2 valleys, 0.13 eV lower) and further off at other points. Here k is in the reciprocal axes of the conventional cell. Valleys with a barrier of under 15 meV between them count as one. Where two bands cross, the interpolation can make the crossing look like a valley.", "The sums count the calculated bands' states within 1.2 eV of the band edges, with BoltzTraP2's limit on the Fermi function's argument (fd._FD_XMAX) set to 60. For the second set, our script finds the mean squared velocity at each energy in bins of 0.005 meV, on up to eight randomly shifted k-meshes.", "BoltzTraP2 interpolated the bands from 864 k-points that symmetry leaves distinct, and misses further points near the edges by about 1 meV. The crystal's lattice planes lie up to 8.1 Å apart, so each k-point near a band edge was put on a line of 12 across the zone, at right angles to those planes. As a check, the sums were repeated with lines of half as many, and with a Fourier series that is smoother from one line to the next, each time with other random shifts. That changes the given tables of Seebeck coefficients and conductivities by 1% or less, with a coefficient's size taken as at least 86 μV/K and at most 500.", "The highest power factor is sought among the dopings of 10¹⁷ to 10²¹ per cm³ that give the coefficient the carriers' own sign, and leave the Fermi level within 0.5 eV of the gap. At 600 and 900 K it is still rising at one of those limits.", "The remaining notes are on the crystal's structure and ground state.", "Another structure of this formula, one from the Materials Project in space group Pnma, lies 81 meV per atom below the crystal."]}, "run_times": {"this_property": ["r²SCAN+SOC single point with band energies, 3 runs (10 atoms, 48 k-points): from 8 s (bands at 5 k-points) to 38 s (bands at 277 k-points) on 16 vCPUs (AMD EPYC), summing to 57 s.", "r²SCAN+SOC single point with band energies, 3 runs (10 atoms, 48 k-points): from 3.8 min (bands at 184 k-points) to 4.2 min (bands at 185 k-points) on 4 vCPUs (Intel Xeon), summing to 12 min.", "BoltzTraP2, band interpolation and Boltzmann transport, 3 runs (10 atoms, 11 bands): from 35 s to 37 s (both of those: 864 irreducible k-points) on 4 vCPUs (AMD EPYC), summing to 1.8 min.", "BoltzTraP2, band interpolation and search for valleys (10 atoms, 11 bands, 316 irreducible k-points): 3 s on 4 vCPUs (Intel Xeon).", "Together these used 70 vCPU-minutes."]}}